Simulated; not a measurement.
{"formula": "RbU(BO3)2", "space_group": "R-3", "property": "magnetic ground state among collinear orders", "method": {"name": "r²SCAN+U (U = 1 eV on uranium)", "program": "dft", "known_error": "On oxides and halides of Ce and uranium we have tested it on only two measured magnets, which are too few to give its error."}, "notes": ["The moments are spins alone, and a site's is that within a sphere whose radius is about 0.4 of its atom's shortest bond.", "The values with spin–orbit coupling rest on a further run, with no atom moved and the spins started along c. All the others leave it out. A small change in an actinide's spin doesn't show that the coupling matters little.", "The moments on uranium are the spins alone, without the orbital moment, which opposes the spin and is usually as large or larger. The real moments on uranium, and their order, may be quite different, or they may vanish.", "In our tests on UO₂, CeO₂ and CeF₃, the gap in r²SCAN+U was about 1 to 3 eV too narrow (against the measured gaps in Chen and Kaltsoyannis, J. Phys. Chem. C 126, 11426, 2022; Lukens et al., Chemical Science, 2023; and Itoh et al., Journal of Luminescence, 2009).", "With spin–orbit coupling a gap in r²SCAN+U is usually too narrow, so it needn't be nearer the real one than the gap without.", "The nearest spins form triangles, whose three spins can't all be opposed. So a non-collinear order, which this search leaves out, may be lower."], "caution": "Some of these results are doubtful; see the notes after them.", "values": {"magnetic_order": "antiferromagnetic", "kind_of_order_is_decided_in_this_method": false, "net_moment_μB_per_formula_unit": 0.0, "site_moments_μB": {"U": [0.9, -0.9]}, "with_spin_orbit": {"sizes_of_spin_moments_μB": {"U": 0.83}}, "without_it_on_the_same_k_points": {"sizes_of_spin_moments_μB": {"U": 0.9}}, "list_of_orders": [{"order": "the ground state's order (spins opposed in 2/3 of the U–U pairs at 5.35 Å and 1/3 at 6.75 Å)", "energy_meV_per_magnetic_atom": -0.4}, {"order": "spins opposed in 2/3 of the U–U pairs at 5.35 Å and 2/3 at 6.75 Å", "energy_meV_per_magnetic_atom": -0.4}, {"order": "parallel spins", "energy_meV_per_magnetic_atom": 0}, {"order": "spins opposed in none of the U–U pairs at 5.35 Å and all at 6.75 Å", "energy_meV_per_magnetic_atom": 0.0}]}, "structure": {"cell": {"a": 5.349, "c": 18.005}, "sites": [["Rb", "3a", 0, 0, 0], ["U", "3b", 0, 0, 0.5], ["B", "6c", 0, 0, 0.235], ["O", "18f", 0.0416, 0.4752, 0.9024]], "relaxed_in": "r²SCAN+U (U = 1 eV on uranium)", "starting_structure": "a calculated one from the Alexandria database"}, "ground_state": {"method": "r²SCAN+U", "program": "dft", "energy_above_hull_meV_per_atom": 12}, "notes_on_the_results": {"notes": ["By their coarse meshes of k-points, the list's energies can be several meV off.", "The lowest orders that were compared lie within 1 meV per magnetic atom of each other, so in this method the crystal would order only below about 10 K, if at all, unless other pairs of spins couple more strongly.", "The magnetic order is undecided, since the lowest states are too close to rank with confidence. One of them has a net moment of 1.0 μB per formula unit, and the values are for another. Spins are opposed in 2/3 of the U–U pairs at 5.35 Å and in 1/3 at 6.75 Å. The spins form alternating (101) layers, 4.5 Å apart.", "This is the lowest state found from five collinear starts. The list's distances and energies, per U, are from rougher runs with fewer k-points, on the structure relaxed from parallel spins. With the full k-points, and relaxed only where that promised a gain, this state lies 0.4 meV per U below parallel spins. Relaxing this order promised next to no gain, so its structure is the one to which the parallel start relaxed. The gap depends on the order: in r²SCAN+U and on the same k-points, another state, with a net moment of 1.0 μB per formula unit, has a gap that is 0.20 eV narrower. The list leaves out the state without moments, which lies at +891.", "The electrons with a U may settle in several states, and this is the lowest that a search found in this cell."]}}